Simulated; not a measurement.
{"formula": "TiCoCu", "space_group": "Cmcm", "property": "magnetic ground state among collinear orders", "method": {"name": "r²SCAN", "program": "dft", "known_error": "On metals of V to Ni other than oxides and halides in our tests, it told rightly whether a magnet has a net moment or is an antiferromagnet in 82 of 96, made strong magnets' net moments 14% too large on average, and gave moments to 13 of 22 that have no magnetic order. Its competing phases and elements may have used any of our builds. Put on one zero, their energies agreed within 0.13 meV per atom in nine of ten, but about one magnetic run in fifty ended in another state."}, "notes": ["The moments are spins alone, and a site's is that within a sphere whose radius is about 0.4 of its atom's shortest bond.", "r²SCAN puts the magnetic metals Cr, Fe and Co too low in energy beside many of their compounds, so one that has been made can seem unstable, most of all where that element is among its competing phases.", "Plain r²SCAN's moments in the antiferromagnetic metals that we tested were about right where the measured ones are large, but 1 to 2 μB too high where those are about 2 μB or less. Plain r²SCAN also gives moments, small or large, to many metals that have no magnetic order."], "caution": "Some of these results are doubtful; see the notes after them.", "values": {"magnetic_order": "antiferromagnetic", "kind_of_order_is_decided_in_this_method": true, "net_moment_μB_per_formula_unit": 0.0, "site_moments_μB": {"Ti": [0.29, -0.29], "Co": [1.02, -1.02]}, "list_of_orders": [{"order": "the ground state's order (spins opposed in none of the Co–Co pairs at 2.72 Å, none at 3.02 Å, all at 5.06 Å and all at 6.42 Å)", "energy_meV_per_magnetic_atom": -14.4}, {"order": "spins opposed in all of the Co–Co pairs at 2.72 Å, none at 3.02 Å, all at 5.06 Å and none at 6.42 Å", "energy_meV_per_magnetic_atom": -12.5}, {"order": "spins opposed in half of the Co–Co pairs at 2.72 Å, none at 3.02 Å, half at 5.06 Å and none at 6.42 Å", "energy_meV_per_magnetic_atom": -1.9}, {"order": "parallel spins", "energy_meV_per_magnetic_atom": 0}]}, "structure": {"cell": {"a": 3.012, "b": 12.499, "c": 4.002}, "sites": [["Ti", "4c", 0, 0.0887, 0.25], ["Co", "4c", 0, 0.426, 0.25], ["Cu", "4c", 0, 0.7605, 0.25]], "relaxed_in": "r²SCAN", "starting_structure": "a calculated one from the Alexandria database"}, "ground_state": {"method": "r²SCAN", "program": "dft", "energy_above_hull_meV_per_atom": 64}, "notes_on_the_results": {"notes": ["By their coarse meshes of k-points, the list's energies can be several meV off.", "Learned potentials relaxed some other structures of this formula and put them higher, and DFT didn't calculate them, so one may still be lower.", "Spins are parallel out to 5.01 Å, and opposed in all of the Co–Co pairs at 5.06 Å and in none at 6.02 Å. The spins form (010) layers 1.9 to 4.4 Å apart, two up and two down.", "This is the lowest state found from 11 collinear starts. The list's distances and energies, per Co, are from rougher runs with fewer k-points, on the structure relaxed from parallel spins. With the two compared states relaxed and with the full k-points, this state lies 13.1 meV per Co below parallel spins. The list leaves out further states, from +0.3 up."]}}